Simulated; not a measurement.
{"formula": "CsLaTeBr2", "space_group": "Cmcm", "property": "refractive index and optical absorption", "method": {"name": "r²SCAN+rVV10 by independent particles, moved to HSE06's gap, without excitons, local fields, phonons or spin–orbit coupling", "program": "dft", "known_error": "In our tests on 54 crystals with direct gaps over 1.2 eV, it missed the refractive index measured below the gap by 3% on average, while Abbe numbers were about a quarter too high, and absorption near the edge was often only half the measured."}, "notes": ["If p, d or f levels of Te form a band edge, spin–orbit coupling mixes them, which can brighten a weak or forbidden transition, though not one that parity forbids, and can shrink the spread between polarisations. r²SCAN+rVV10 misplaces the f levels of La, so the transitions from or to them are unreliable.", "The onsets share the error of HSE06's gap. In our tests on 150 semiconductors to which it gave 1 to 4 eV, HSE06 missed the measured gap by 0.3 eV on average, and was up to about 1 eV too narrow in ionic ones.", "Coordinates of k are in the reciprocal axes of the conventional cell.", "The remaining notes are on the crystal's structure and ground state.", "The gap in r²SCAN+rVV10 is typically 20 to 30% too narrow, by our tests.", "With spin–orbit coupling a gap in r²SCAN+rVV10 is usually too narrow, so it needn't be nearer the real one than the gap without."], "caution": "Some of these results are doubtful; see the notes after them.", "values": {"refractive_index_at_long_wavelengths": 2.1, "electronic_permittivity": 4.42, "refractive_index_at_589_nm": 2.23, "refractive_index_at_589_nm_by_polarisation": {"along a": 2.32, "along b": 2.04, "along c": 2.32}, "birefringence_at_long_wavelengths": 0.211, "birefringence_at_589_nm": 0.289, "abbe_number": null, "onset_of_direct_absorption_at_1_per_μm_eV": 1.85, "onset_above_band_gap_eV": 0.06, "onset_of_direct_absorption_at_10_per_μm_eV": 3.5, "direct_absorption_at_589_nm_per_μm": 4.6, "efficiency_of_an_ideal_solar_cell_0.5_μm_thick_by_direct_absorption_percent": 24.8}, "structure": {"cell": {"a": 4.606, "b": 19.651, "c": 9.191}, "sites": [["Cs", "4c", 0, 0.291, 0.25], ["La", "4a", 0, 0, 0], ["Te", "4c", 0, 0.4939, 0.25], ["Br", "8f", 0, 0.1477, 0.014]], "relaxed_in": "r²SCAN+rVV10", "starting_structure": "a calculated one from the Alexandria database"}, "ground_state": {"method": "r²SCAN+rVV10", "program": "dft", "energy_above_hull_meV_per_atom": 87, "magnetic_order": "none"}, "notes_on_the_results": {"notes": ["Every transition is moved up by 0.31 eV, which makes the least direct gap 1.83 eV, as in HSE06. The band gap in HSE06 is 1.79 eV, and without phonons nothing is absorbed between the two.", "The transition across r²SCAN+rVV10's least direct gap, at the zone-boundary point k = (0, 1, 0), is forbidden or nearly so: its Kane energy 2|p|²/m is under 0.01 eV. The first transition at that point whose mean Kane energy is 1 eV or more lies 0.04 eV higher.", "Some polarisation reaches 1 per μm at 1.84 eV, and at 3.54 eV all of them do, a spread of 1.70 eV. By axis, it is first reached at 1.85 eV along a, 3.54 eV along b and 1.84 eV along c.", "Up to 9 eV, the mean ε₂, smoothed by 0.1 eV, has 5 peaks, of which the lowest in energy and the most prominent are 0.98 at 2.1 eV, 4.9 at 3.6 eV, 4.8 at 5.9 eV and 4.1 at 7.8 eV.", "Light of 589 nm lies above the direct gap, so the index there is the real part of a complex one, which we haven't tested and which can change fast with the wavelength. The mean index doesn't rise from 656 nm to 486, where it is 2.45 and 2.22, so it has no Abbe number.", "Sunlight (AM1.5G) offers 19.8 mA/cm² above the band gap of 1.79 eV, of which a film 500 nm thick on a mirror, with no reflection at its front, absorbs 18.0. With only the radiative loss of a perfect absorber with that gap, a film's efficiency would be 24.8%.", "Spin–orbit coupling, which is left out, narrows the least direct gap by 0.30 eV, and may move the onsets by as much. The absorption at 589 nm could then be much stronger. A solar cell's efficiency could be far from this one."]}, "run_times": {"this_property": ["HSE06 single point with band energies (10 atoms, 48 k-points, bands at 1 k-point): 22 s on 32 vCPUs (Intel Xeon).", "r²SCAN+rVV10 single point with independent-particle optics (10 atoms, 48 k-points, 144 bands, k·p interpolation between the k-points): 2.1 min on 4 vCPUs (Intel Xeon).", "r²SCAN+rVV10 single point with independent-particle optics (10 atoms, 48 k-points, 1 k-point for the optics, 47 empty bands): 61 s on 4 vCPUs (Intel Xeon).", "Together these used 24 vCPU-minutes."]}}